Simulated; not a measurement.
{"formula": "PdPt3", "space_group": "I4/mmm", "property": "magnetocrystalline anisotropy and orbital moments", "method": {"name": "r²SCAN with spin–orbit coupling, in the projected form, by second variation, summed by tetrahedra", "program": "dft", "known_error": "On 20 ferromagnetic metals in our tests, given their measured structures and orders, it had the measured easy direction for 16 and the anisotropy constant within a factor of two for 10, but another order can reverse its sign. r²SCAN has no unique form for spins that can tilt. On 60 random magnets with small cells, in the DFT code but with smearing, older PAW data and coarser k-meshes, the spin–orbit part in its multicollinear form, which we trust less, differed from the projected form's by a median of 21%, and had the other sign for 6. In the projected form, second variation came within 10% of self-consistent runs for 56 of the 58 of those that had both."}, "notes": ["With so heavy an element, second variation can be a third off a self-consistent result.", "The anisotropy is for 0 K, and includes the dipolar energy. We haven't tested the orbital moments against measurements.", "An element's sites are numbered as they come in the structure."], "caution": "The crystal's structure or ground state is in some doubt; see the notes after the results.", "structure": {"cell": {"a": 3.936, "c": 7.845}, "sites": [["Pd", "2a", 0, 0, 0], ["Pt", "2b", 0, 0, 0.5], ["Pt", "4d", 0, 0.5, 0.25]], "relaxed_in": "r²SCAN", "starting_structure": "a calculated one from the Materials Project"}, "values": {"anisotropy_constant_MJ_per_m3": -1.16, "anisotropy_energy_meV_per_magnetic_atom": -0.11, "easy_plane_at_right_angles_to": "c", "direction_is_clear_of_the_k_point_error": true, "field_that_turns_it_out_of_the_plane_T": 11, "spin_magnetisation_T": 0.27, "orbital_moments_μB": {"spins along c": {"Pd": -0.012, "Pt1": 0.096, "Pt2": 0.079}, "spins along [110]": {"Pd": -0.024, "Pt1": 0.103, "Pt2": 0.09}}}, "ground_state": {"method": "r²SCAN", "program": "dft", "energy_above_hull_meV_per_atom": 0, "magnetic_order": "ferromagnetic"}, "notes_on_the_results": {"notes": ["Spin–orbit coupling is added to the collinear state by second variation. In r²SCAN the spin moments within atomic spheres are Pd 0.27, Pt1 0.44, Pt2 0.36 μB. The magnetic atoms are taken to be those of Pd, Pt1 and Pt2.", "The spins lie in the plane at right angles to c. Along c they cost 0.110 meV per magnetic atom more, so K = −1.16 MJ/m³, to within about 0.27 from the k-points and how they are summed.", "In meV per magnetic atom, the energy along [110] less that along c is made of −0.098 from spin–orbit coupling in second variation with smearing, −0.012 from removing the smearing and +0.000 from the dipolar fields between the atoms (without a sample's shape). Half the change in each element's spin–orbit energy is Pd +0.062, Pt −0.051. That splits what two elements cause together equally between them, and would add up to the first part if second order were exact. Here the shares add up to +0.011, which is far from it, so they are at best a rough guide to which element causes the anisotropy.", "Orbital moments are means over a site's atoms, projected on orthogonalised (Löwdin) atomic orbitals, in second variation, and positive where parallel to the atom's spin.", "As a magnet it has no easy axis, and so no magnetic hardness.", "The dipolar part is summed over the spin density of the run without spin–orbit coupling. It leaves out each atom's field on itself, taking an atom to be all the points that lie nearest to it.", "In its projected form, r²SCAN sees the spin density only along the direction that is being tested, so a tilt of the spins away from that direction has no exchange field.", "By the DFT code's own check, second variation's spin–orbit part may be off even in sign, through terms of higher order in the coupling or too coarse a k-mesh.", "The finest k-mesh has 16,200 points. The directions' energies are summed on it by tetrahedra, which have no smearing but converge more slowly with the k-mesh. The density, the spin and orbital moments and the elements' shares have a Gaussian smearing of 0.1 eV. The PAW data and the cutoff, of 627 eV, are the defaults of the DFT code.", "The remaining notes are on the crystal's structure and ground state.", "DFT often gives a metal weak moments that the real one lacks, so this one's may not be real.", "The moments vanish in a run with spin–orbit coupling, so the magnetic order that is given may exist only without it."]}, "run_times": {"this_property": ["r²SCAN single point (4 atoms, 600 k-points, spin-polarised): 17 s on 4 vCPUs (Intel Xeon).", "NumPy and SciPy, dipolar sum over the spin density: 2 s on 4 vCPUs (Intel Xeon).", "r²SCAN single point with force-theorem magnetic anisotropy, continued from the converged state, 2 runs (4 atoms, 600 k-points, spin-polarised): 2.0 min (4,800-point k-mesh for the non-self-consistent bands) and 3.8 min (16,200-point k-mesh for the non-self-consistent bands) on 4 vCPUs (Intel Xeon).", "Together these used 25 vCPU-minutes."]}}